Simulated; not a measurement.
{"formula": "FeGa3", "space_group": "P4_2/mnm", "property": "relaxed structure and ground state", "method": {"name": "MS2", "program": "VASP 6.6.1", "in_general": "The crystal is relaxed with density functional theory in VASP, a plane-wave PAW code, using MS2, a meta-GGA functional, with spin. DFT starts from a learned potential's guess (PET-MAD or PET-OMat) where that lies near the starting structure, and from the starting structure too where the guess goes far. A few collinear magnetic orders are tried wherever a moment survives, and the relaxation keeps the starting symmetry unless such an order lowers it. All this is at 0 K, for perfectly ordered crystals, without zero-point energy, spin–orbit coupling, a Hubbard U or long-range dispersion forces. VASP gives the energies, forces and stresses, and our own optimiser moves the atoms and the cell, with the stress corrected for the finite cutoff. In our tests, runs on one structure settled in states up to 0.17 eV per atom apart, and volumes were up to 8% too small."}, "structure": {"cell": {"a": 6.177, "c": 6.441}, "sites": [["Fe", "4f", 0.1551, 0.1551, 0], ["Ga", "4c", 0, 0.5, 0], ["Ga", "8j", 0.3445, 0.3445, 0.2624]], "relaxed_in": "MS2", "starting_structure": "a measured one from the Crystallography Open Database", "before_relaxation": {"space_group": "P4_2/mnm", "cell": {"a": 6.263, "c": 6.555}, "sites": [["Fe", "4f", 0.1563, 0.1563, 0], ["Ga", "4c", 0, 0.5, 0], ["Ga", "8j", 0.3444, 0.3444, 0.262]]}}, "values": {"volume_Å3_per_atom": 15.36, "density_g_per_cm3": 7.16, "formation_energy_eV_per_atom": -0.194, "band_gap_eV": 0.49, "least_direct_gap_eV": 0.92, "magnetic_order": "none"}, "measured": ["Measured at an unlisted temperature: a = 6.263 Å and c = 6.555 Å (Häussermann et al., Journal of Solid State Chemistry 165, 94, 2002; COD 1534868). The relaxed volume is 4.4% smaller. In the measured cell, the relaxed fractional coordinates put every atom within 0.02 Å of its measured place."], "notes_on_the_results": {"notes": ["Relaxed FeGa₃: space group P4_2/mnm, 16 atoms in the primitive cell, 15.36 Å³ per atom, 7.16 g/cm³", "Neighbours: Fe has 8 Ga (2 at 2.34, 2 at 2.36 and 4 at 2.45 Å) and 1 Fe at 2.71 Å. Ga1 has 2 Fe at 2.34 Å (180° apart) and 8 Ga (4 at 2.79 and 4 at 2.88 Å). Ga2 has 3 Fe (1 at 2.36 and 2 at 2.45 Å) and 5 Ga (1 at 2.72, 2 at 2.79 and 2 at 2.88 Å).", "Formation energy: −0.194 eV per atom, from ferromagnetic bcc Fe (space group Im-3m) and α-Ga (space group Cmce).", "Magnetism: no moments survive from a start with parallel spins.", "Band gap (MS2): 0.49 eV, indirect, from a point near k = (0.5, 0.44, 0.5) to a point near k = (0, 0, 0.4). The least direct gap is 0.92 eV, at a point near k = (0, 0, 0.4). Here k is in the reciprocal axes of the conventional cell."]}, "run_times": {"this_calculation": ["VASP, MS2 single point (16 atoms, 3×3×3 k-mesh, spin-polarised, light settings): 7.5 min on 4 vCPUs (Intel Xeon).", "VASP, MS2 single point, 2 runs (16 atoms): 7.5 min (5×5×5 k-mesh) and 8.4 min (128 k-points) on 16 vCPUs.", "The learned potential PET-OMat, finite-difference Hessian to precondition DFT's relaxation, 2 runs (16 atoms): 10 s each on 4 vCPUs (AMD EPYC).", "VASP, MS2 relaxation, 2 runs (16 atoms): 8.1 min (36 k-points, 4 steps) and 53 min (5×5×5 k-mesh, 3 steps) on 16 vCPUs (AMD EPYC).", "VASP, MS2 single point with band energies (16 atoms, 5×5×5 k-mesh, bands at 81 k-points): 58 min on 16 vCPUs (AMD EPYC).", "Together these used 36 vCPU-hours."]}}